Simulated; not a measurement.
{"material": "amorphous Be₀.₈Ti₀.₂O₁.₂ on 4H-SiC", "family": "amorphous insulators on GaN and silicon carbide", "design": {"channel": "4H-SiC", "host": "Be", "guest": "Ti", "share": 0.2, "nitrogen": 0}, "what": "one periodic stack of amorphous Be₀.₈Ti₀.₂O₁.₂ and 4H-SiC(0001), with two interfaces", "formula": "Be44Ti11C120H24O78Si120", "method": "Quenched from the melt with the learned potential PET-MAD, and partly relaxed in r²SCAN with the channel's inner planes held. The barriers use this stack's line-up, HSE06 edges for the channel, and dielectric-dependent PBE0 edges for the vibrating glass. The channel is two mirrored halves, whose backs are capped with hydrogen and face each other across a gap.", "check_against_measurements": {"summary": "Barriers for holes were compared with 18 photoemission values from three groups, mostly of simple oxides on GaN. A change of insulator within one group's values was 0.63 eV off, against 1.03 eV for predicting no change, but among the metal oxides alone it was hardly better than predicting no change. Barriers for electrons failed the same check (1.6 eV off, no better than no change), and oxynitrides, the interface's own dipole and the other properties are unchecked.", "properties": {"barrier for holes": {"bar": "missed, with an error in a change of 0.63 eV, where 0.5 was allowed and predicting no change gives 1.03", "least_change_taken_as_resolved": "0.65 eV"}}, "failed": {"barrier for electrons": "an error in a change of 1.63 eV, against a bar of 0.50 and 1.60 for predicting no change"}}, "known_limit": "Against 12 measured cases on GaN and SiC, ten of this method's conduction edges were within about 0.8 eV, as often high as low. MgO's was about 3 eV too low, and that of an oxide of Al and Ti 1.5 eV too high. So a change in the barrier for electrons between insulators was no better than predicting none.", "caveats": ["By our own rule, a cell is partly crystallised if its cations' strongest Bragg peak is over half a perfect crystal's. Glassy ones have 0.15 to 0.4 of it, and some lie between.", "The hybrid's gaps of these glasses can miss those of real films by about 2 eV either way. Silica's is 9.9 eV against a measured 8.9 (Afanas'ev and Stesmans, 2000), and MgO's barriers on GaN are 2.3 eV for holes and 0.1 for electrons, against a measured 1.2 and 2.8 (Supardan and colleagues, 2019)."], "quench_ps": 15.0, "partly_crystallised": false, "strongest_bragg_peak_of_the_cations": 0.156, "barriers_ev": {"electrons": 0.746, "holes": 2.242}, "r2scan_gap_at_one_k_point_ev": 1.459, "largest_force_left_ev_angstrom": 0.108, "structure_from_learned_potential": {"lattice_angstrom": [[9.228, 5.328, 0.0], [-9.228, 5.328, 0.0], [0.0, 0.0, 43.845]], "sites_fractional": [["Si", 0.0001, 0.5055, 0.6247], ["Si", 0.1675, 0.8368, 0.6244], ["Si", 0.9961, 0.9984, 0.6248], ["Si", 0.1638, 0.3308, 0.6267], ["Si", 0.3275, 0.6673, 0.6232], ["Si", 0.3309, 0.171, 0.624], ["Si", 0.4944, 0.5034, 0.6262], ["Si", 0.6579, 0.8348, 0.6254], ["Si", 0.4951, 0.0104, 0.6256], ["Si", 0.6724, 0.3374, 0.6251], ["Si", 0.83, 0.6681, 0.6266], ["Si", 0.8252, 0.16, 0.6259], ["C", 0.1638, 0.6688, 0.6096], ["C", 0.3299, 0.0045, 0.6098], ["C", 0.1633, 0.1676, 0.6103], ["C", 0.3282, 0.4992, 0.6105], ["C", 0.494, 0.8388, 0.6109], ["C", 0.5023, 0.3388, 0.6121], ["C", 0.6624, 0.6686, 0.6121], ["C", 0.8282, 0.9972, 0.6105], ["C", 0.6645, 0.1686, 0.6103], ["C", 0.8331, 0.5038, 0.6107], ["C", 0.9977, 0.8317, 0.6111], ["C", 0.9962, 0.3323, 0.6131], ["Si", 0.166, 0.667, 0.5671], ["Si", 0.3328, 0.0006, 0.5673], ["Si", 0.166, 0.1669, 0.5676], ["Si", 0.3323, 0.4993, 0.5677], ["Si", 0.4993, 0.835, 0.5678], ["Si", 0.5008, 0.3347, 0.5682], ["Si", 0.666, 0.667, 0.5683], ["Si", 0.8322, 0.9993, 0.5678], ["Si", 0.6662, 0.1667, 0.5676], ["Si", 0.8332, 0.5008, 0.5677], ["Si", 0.9994, 0.8326, 0.5679], ["Si", 0.9994, 0.3328, 0.5685], ["C", 0.1667, 0.5, 0.5534], ["C", 0.3333, 0.8333, 0.5534], ["C", 0.1667, 1.0, 0.5534], ["C", 0.3333, 0.3333, 0.5534], ["C", 0.5, 0.6667, 0.5534], ["C", 0.5, 0.1667, 0.5534], ["C", 0.6667, 0.5, 0.5534], ["C", 0.8333, 0.8333, 0.5534], ["C", 0.6667, 1.0, 0.5534], ["C", 0.8333, 0.3333, 0.5534], ["C", 0.0, 0.6667, 0.5534], ["C", 0.0, 0.1667, 0.5534], ["Si", 0.1667, 0.5, 0.5102], ["Si", 0.3333, 0.8333, 0.5102], ["Si", 0.1667, 1.0, 0.5102], ["Si", 0.3333, 0.3333, 0.5102], ["Si", 0.5, 0.6667, 0.5102], ["Si", 0.5, 0.1667, 0.5102], ["Si", 0.6667, 0.5, 0.5102], ["Si", 0.8333, 0.8333, 0.5102], ["Si", 0.6667, 1.0, 0.5102], ["Si", 0.8333, 0.3333, 0.5102], ["Si", 0.0, 0.6667, 0.5102], ["Si", 0.0, 0.1667, 0.5102], ["C", 0.1667, 0.6667, 0.4958], ["C", 0.3333, 0.0, 0.4958], ["C", 0.1667, 0.1667, 0.4958], ["C", 0.3333, 0.5, 0.4958], ["C", 0.5, 0.8333, 0.4958], ["C", 0.5, 0.3333, 0.4958], ["C", 0.6667, 0.6667, 0.4958], ["C", 0.8333, 0.0, 0.4958], ["C", 0.6667, 0.1667, 0.4958], ["C", 0.8333, 0.5, 0.4958], ["C", 0.0, 0.8333, 0.4958], ["C", 0.0, 0.3333, 0.4958], ["Si", 0.1667, 0.6667, 0.4527], ["Si", 0.3333, 0.0, 0.4527], ["Si", 0.1667, 0.1667, 0.4527], ["Si", 0.3333, 0.5, 0.4527], ["Si", 0.5, 0.8333, 0.4527], ["Si", 0.5, 0.3333, 0.4527], ["Si", 0.6667, 0.6667, 0.4527], ["Si", 0.8333, 0.0, 0.4527], ["Si", 0.6667, 0.1667, 0.4527], ["Si", 0.8333, 0.5, 0.4527], ["Si", 0.0, 0.8333, 0.4527], ["Si", 0.0, 0.3333, 0.4527], ["C", 1.0, 0.5, 0.4385], ["C", 0.1667, 0.8333, 0.4385], ["C", 0.0, 0.0, 0.4385], ["C", 0.1667, 0.3333, 0.4385], ["C", 0.3333, 0.6667, 0.4385], ["C", 0.3333, 0.1667, 0.4385], ["C", 0.5, 0.5, 0.4385], ["C", 0.6667, 0.8333, 0.4385], ["C", 0.5, 1.0, 0.4385], ["C", 0.6667, 0.3333, 0.4385], ["C", 0.8333, 0.6667, 0.4385], ["C", 0.8333, 0.1667, 0.4385], ["Si", 1.0, 0.5, 0.3953], ["Si", 0.1667, 0.8333, 0.3953], ["Si", 0.0, 0.0, 0.3953], ["Si", 0.1667, 0.3333, 0.3953], ["Si", 0.3333, 0.6667, 0.3953], ["Si", 0.3333, 0.1667, 0.3953], ["Si", 0.5, 0.5, 0.3953], ["Si", 0.6667, 0.8333, 0.3953], ["Si", 0.5, 1.0, 0.3953], ["Si", 0.6667, 0.3333, 0.3953], ["Si", 0.8333, 0.6667, 0.3953], ["Si", 0.8333, 0.1667, 0.3953], ["C", 0.1667, 0.6667, 0.3809], ["C", 0.3333, 0.0, 0.3809], ["C", 0.1667, 0.1667, 0.3809], ["C", 0.3333, 0.5, 0.3809], ["C", 0.5, 0.8333, 0.3809], ["C", 0.5, 0.3333, 0.3809], ["C", 0.6667, 0.6667, 0.3809], ["C", 0.8333, 0.0, 0.3809], ["C", 0.6667, 0.1667, 0.3809], ["C", 0.8333, 0.5, 0.3809], ["C", 0.0, 0.8333, 0.3809], ["C", 0.0, 0.3333, 0.3809], ["H", 0.1667, 0.6667, 0.3565], ["H", 0.3333, 0.0, 0.3565], ["H", 0.1667, 0.1667, 0.3565], ["H", 0.3333, 0.5, 0.3565], ["H", 0.5, 0.8333, 0.3565], ["H", 0.5, 0.3333, 0.3565], ["H", 0.6667, 0.6667, 0.3565], ["H", 0.8333, 0.0, 0.3565], ["H", 0.6667, 0.1667, 0.3565], ["H", 0.8333, 0.5, 0.3565], ["H", 0.0, 0.8333, 0.3565], ["H", 0.0, 0.3333, 0.3565], ["Si", 0.0074, 0.5074, 0.9998], ["Si", 0.1666, 0.8335, 0.9998], ["Si", 0.0037, 0.0022, 0.0016], ["Si", 0.1672, 0.3359, 0.0017], ["Si", 0.3397, 0.6656, 0.9989], ["Si", 0.3374, 0.1699, 0.0008], ["Si", 0.4967, 0.4938, 0.0017], ["Si", 0.6667, 0.8314, 0.9999], ["Si", 0.5065, 0.0016, 0.9997], ["Si", 0.6719, 0.3376, 0.9981], ["Si", 0.8366, 0.6716, 0.0004], ["Si", 0.8345, 0.1648, 0.0005], ["C", 0.1736, 0.6706, 0.0136], ["C", 0.3356, 0.0001, 0.0127], ["C", 0.1693, 0.1696, 0.0148], ["C", 0.3335, 0.4998, 0.0156], ["C", 0.5018, 0.8331, 0.0143], ["C", 0.5045, 0.3329, 0.015], ["C", 0.6662, 0.6646, 0.0137], ["C", 0.8343, 0.9984, 0.0147], ["C", 0.6703, 0.1698, 0.0139], ["C", 0.839, 0.5049, 0.0132], ["C", 0.0032, 0.8357, 0.0153], ["C", 0.9994, 0.3359, 0.0141], ["Si", 0.1682, 0.6675, 0.0572], ["Si", 0.3337, 0.9997, 0.0569], ["Si", 0.1673, 0.1674, 0.0578], ["Si", 0.3332, 0.5002, 0.058], ["Si", 0.5001, 0.8331, 0.0573], ["Si", 0.501, 0.3331, 0.0576], ["Si", 0.6666, 0.6665, 0.0573], ["Si", 0.833, 0.9994, 0.0577], ["Si", 0.6673, 0.1674, 0.0571], ["Si", 0.8343, 0.5007, 0.057], ["Si", 0.0006, 0.8336, 0.0579], ["Si", 0.9994, 0.334, 0.0575], ["C", 0.1667, 0.5, 0.0717], ["C", 0.3333, 0.8333, 0.0717], ["C", 0.1667, 1.0, 0.0717], ["C", 0.3333, 0.3333, 0.0717], ["C", 0.5, 0.6667, 0.0717], ["C", 0.5, 0.1667, 0.0717], ["C", 0.6667, 0.5, 0.0717], ["C", 0.8333, 0.8333, 0.0717], ["C", 0.6667, 1.0, 0.0717], ["C", 0.8333, 0.3333, 0.0717], ["C", 0.0, 0.6667, 0.0717], ["C", 0.0, 0.1667, 0.0717], ["Si", 0.1667, 0.5, 0.1149], ["Si", 0.3333, 0.8333, 0.1149], ["Si", 0.1667, 1.0, 0.1149], ["Si", 0.3333, 0.3333, 0.1149], ["Si", 0.5, 0.6667, 0.1149], ["Si", 0.5, 0.1667, 0.1149], ["Si", 0.6667, 0.5, 0.1149], ["Si", 0.8333, 0.8333, 0.1149], ["Si", 0.6667, 1.0, 0.1149], ["Si", 0.8333, 0.3333, 0.1149], ["Si", 0.0, 0.6667, 0.1149], ["Si", 0.0, 0.1667, 0.1149], ["C", 0.1667, 0.6667, 0.1292], ["C", 0.3333, 0.0, 0.1292], ["C", 0.1667, 0.1667, 0.1292], ["C", 0.3333, 0.5, 0.1292], ["C", 0.5, 0.8333, 0.1292], ["C", 0.5, 0.3333, 0.1292], ["C", 0.6667, 0.6667, 0.1292], ["C", 0.8333, 0.0, 0.1292], ["C", 0.6667, 0.1667, 0.1292], ["C", 0.8333, 0.5, 0.1292], ["C", 0.0, 0.8333, 0.1292], ["C", 0.0, 0.3333, 0.1292], ["Si", 0.1667, 0.6667, 0.1723], ["Si", 0.3333, 0.0, 0.1723], ["Si", 0.1667, 0.1667, 0.1723], ["Si", 0.3333, 0.5, 0.1723], ["Si", 0.5, 0.8333, 0.1723], ["Si", 0.5, 0.3333, 0.1723], ["Si", 0.6667, 0.6667, 0.1723], ["Si", 0.8333, 0.0, 0.1723], ["Si", 0.6667, 0.1667, 0.1723], ["Si", 0.8333, 0.5, 0.1723], ["Si", 0.0, 0.8333, 0.1723], ["Si", 0.0, 0.3333, 0.1723], ["C", 1.0, 0.5, 0.1865], ["C", 0.1667, 0.8333, 0.1865], ["C", 0.0, 0.0, 0.1865], ["C", 0.1667, 0.3333, 0.1865], ["C", 0.3333, 0.6667, 0.1865], ["C", 0.3333, 0.1667, 0.1865], ["C", 0.5, 0.5, 0.1865], ["C", 0.6667, 0.8333, 0.1865], ["C", 0.5, 1.0, 0.1865], ["C", 0.6667, 0.3333, 0.1865], ["C", 0.8333, 0.6667, 0.1865], ["C", 0.8333, 0.1667, 0.1865], ["Si", 1.0, 0.5, 0.2297], ["Si", 0.1667, 0.8333, 0.2297], ["Si", 0.0, 0.0, 0.2297], ["Si", 0.1667, 0.3333, 0.2297], ["Si", 0.3333, 0.6667, 0.2297], ["Si", 0.3333, 0.1667, 0.2297], ["Si", 0.5, 0.5, 0.2297], ["Si", 0.6667, 0.8333, 0.2297], ["Si", 0.5, 1.0, 0.2297], ["Si", 0.6667, 0.3333, 0.2297], ["Si", 0.8333, 0.6667, 0.2297], ["Si", 0.8333, 0.1667, 0.2297], ["C", 0.1667, 0.6667, 0.2441], ["C", 0.3333, 0.0, 0.2441], ["C", 0.1667, 0.1667, 0.2441], ["C", 0.3333, 0.5, 0.2441], ["C", 0.5, 0.8333, 0.2441], ["C", 0.5, 0.3333, 0.2441], ["C", 0.6667, 0.6667, 0.2441], ["C", 0.8333, 0.0, 0.2441], ["C", 0.6667, 0.1667, 0.2441], ["C", 0.8333, 0.5, 0.2441], ["C", 0.0, 0.8333, 0.2441], ["C", 0.0, 0.3333, 0.2441], ["H", 0.1667, 0.6667, 0.2685], ["H", 0.3333, 0.0, 0.2685], ["H", 0.1667, 0.1667, 0.2685], ["H", 0.3333, 0.5, 0.2685], ["H", 0.5, 0.8333, 0.2685], ["H", 0.5, 0.3333, 0.2685], ["H", 0.6667, 0.6667, 0.2685], ["H", 0.8333, 0.0, 0.2685], ["H", 0.6667, 0.1667, 0.2685], ["H", 0.8333, 0.5, 0.2685], ["H", 0.0, 0.8333, 0.2685], ["H", 0.0, 0.3333, 0.2685], ["Be", 0.5876, 0.194, 0.6814], ["Be", 0.3402, 0.1334, 0.7913], ["O", 0.6049, 0.4031, 0.8116], ["O", 0.2892, 0.4781, 0.7724], ["O", 0.8629, 0.0113, 0.9147], ["O", 0.4647, 0.5843, 0.8162], ["O", 0.3564, 0.9986, 0.8036], ["O", 0.7079, 0.0226, 0.8503], ["O", 0.9746, 0.3683, 0.8654], ["O", 0.5387, 0.1389, 0.8602], ["O", 0.2893, 0.0263, 0.7107], ["O", 0.9503, 0.8153, 0.9144], ["O", 0.2624, 0.5641, 0.8791], ["Ti", 0.8216, 0.7126, 0.7045], ["Ti", 0.9147, 0.7853, 0.8288], ["O", 0.9926, 0.1244, 0.7098], ["O", 0.6807, 0.3516, 0.962], ["Ti", 0.4602, 0.4135, 0.8266], ["Be", 0.8925, 0.3314, 0.8955], ["Be", 0.861, 0.4277, 0.6803], ["Be", 0.8122, 0.6734, 0.9299], ["O", 0.5622, 0.2111, 0.7154], ["Be", 0.5618, 0.4805, 0.898], ["O", 0.0901, 0.1741, 0.7645], ["Be", 0.0027, 0.0046, 0.6942], ["O", 0.992, 0.9894, 0.6607], ["O", 0.4858, 0.0459, 0.6629], ["Ti", 0.5716, 0.814, 0.7315], ["O", 0.1525, 0.3381, 0.964], ["O", 0.1971, 0.8419, 0.6617], ["Be", 0.0557, 0.8223, 0.7817], ["O", 0.0507, 0.9409, 0.8029], ["Be", 0.1158, 0.6817, 0.9422], ["Ti", 0.2576, 0.3148, 0.7506], ["Be", 0.4332, 0.5825, 0.946], ["Be", 0.9869, 0.052, 0.7888], ["Be", 0.2459, 0.5684, 0.7146], ["O", 0.738, 0.302, 0.9038], ["O", 0.1852, 0.6733, 0.7103], ["Be", 0.7021, 0.9896, 0.6794], ["O", 0.5746, 0.7446, 0.7696], ["O", 0.0397, 0.5279, 0.9614], ["O", 0.4965, 0.2956, 0.9086], ["Be", 0.4555, 0.6532, 0.6763], ["O", 0.7078, 0.7865, 0.7147], ["O", 0.0136, 0.0003, 0.964], ["O", 0.3163, 0.8304, 0.8629], ["Be", 0.5857, 0.2333, 0.8892], ["O", 0.2128, 0.0276, 0.8628], ["O", 0.3408, 0.1835, 0.9638], ["Be", 0.9755, 0.382, 0.7355], ["O", 0.0002, 0.8751, 0.7122], ["O", 0.9306, 0.953, 0.8607], ["Ti", 0.135, 0.1361, 0.8427], ["O", 0.3352, 0.3051, 0.7124], ["Be", 0.9327, 0.1091, 0.7445], ["O", 0.6264, 0.8304, 0.6626], ["Be", 0.184, 0.5486, 0.7851], ["O", 0.8205, 0.6572, 0.6638], ["O", 0.3047, 0.219, 0.817], ["Be", 0.9146, 0.9231, 0.895], ["O", 0.3474, 0.6487, 0.9617], ["Be", 0.4202, 0.6373, 0.7857], ["Be", 0.6949, 0.3367, 0.7998], ["Be", 0.0796, 0.418, 0.9469], ["O", 0.5116, 0.478, 0.8647], ["O", 0.7787, 0.5763, 0.731], ["O", 0.5537, 0.7389, 0.8673], ["Be", 0.6914, 0.3869, 0.9279], ["Ti", 0.3484, 0.9947, 0.8476], ["O", 0.3235, 0.7191, 0.7862], ["Be", 0.8499, 0.0235, 0.842], ["O", 0.3172, 0.6619, 0.6607], ["O", 0.1178, 0.6895, 0.9072], ["O", 0.8665, 0.214, 0.7481], ["O", 0.3338, 0.1774, 0.6614], ["Be", 0.4226, 0.5891, 0.8811], ["O", 0.1369, 0.8177, 0.9618], ["Be", 0.6801, 0.1506, 0.8434], ["Ti", 0.0091, 0.1587, 0.9348], ["Be", 0.1797, 0.6873, 0.6756], ["O", 0.0089, 0.5271, 0.6622], ["O", 0.771, 0.2843, 0.8231], ["O", 0.1783, 0.1909, 0.9181], ["Be", 0.0073, 0.8562, 0.9505], ["O", 0.0016, 0.3231, 0.9198], ["Ti", 0.6673, 0.147, 0.7431], ["Be", 0.3931, 0.1835, 0.7251], ["O", 0.1396, 0.8232, 0.7539], ["Be", 0.3934, 0.8884, 0.7835], ["O", 0.4371, 0.5187, 0.914], ["O", 0.7079, 0.3244, 0.765], ["Be", 0.1383, 0.413, 0.8694], ["O", 0.658, 0.828, 0.9622], ["O", 0.8633, 0.4007, 0.7138], ["O", 0.9521, 0.7105, 0.8605], ["Be", 0.151, 0.9138, 0.7253], ["O", 0.7107, 0.538, 0.9148], ["O", 0.1777, 0.3194, 0.6643], ["Be", 0.0872, 0.275, 0.6959], ["O", 0.7405, 0.7833, 0.8183], ["O", 0.7009, 0.3365, 0.6629], ["O", 0.538, 0.9832, 0.7639], ["Be", 0.7593, 0.425, 0.7358], ["Be", 0.588, 0.7024, 0.8358], ["O", 0.9495, 0.6759, 0.7981], ["O", 0.5316, 0.0028, 0.9629], ["Be", 0.1232, 0.6806, 0.7408], ["Be", 0.9367, 0.3752, 0.8318], ["O", 0.4715, 0.4788, 0.9648], ["Ti", 0.6665, 0.9828, 0.9401], ["O", 0.9743, 0.1234, 0.82], ["O", 0.8577, 0.704, 0.9635], ["O", 0.6481, 0.9977, 0.7117], ["Be", 0.2328, 0.691, 0.8823], ["O", 0.7989, 0.1324, 0.6623], ["O", 0.0582, 0.4922, 0.812], ["O", 0.4662, 0.5054, 0.6637], ["O", 0.4197, 0.6555, 0.7118], ["O", 0.8478, 0.9641, 0.768], ["Be", 0.334, 0.3256, 0.6774], ["Be", 0.602, 0.8982, 0.873], ["Be", 0.0202, 0.7422, 0.892], ["Ti", 0.3606, 0.3047, 0.9329], ["O", 0.5797, 0.9385, 0.9055], ["O", 0.0528, 0.5379, 0.7594], ["O", 0.1805, 0.2948, 0.8618], ["O", 0.1332, 0.4017, 0.7196], ["Be", 0.9946, 0.5603, 0.791], ["Be", 0.7266, 0.8345, 0.7839], ["O", 0.8393, 0.1456, 0.9631], ["Be", 0.3158, 0.0128, 0.6767], ["O", 0.3613, 0.2085, 0.7606]]}, "structure_after_r2scan": {"lattice_angstrom": [[9.228, 5.328, 0.0], [-9.228, 5.328, 0.0], [0.0, 0.0, 43.845]], "sites_fractional": [["Si", 0.9993, 0.5018, 0.6246], ["Si", 0.1673, 0.8325, 0.6244], ["Si", 0.9981, 0.9962, 0.6246], ["Si", 0.1627, 0.3266, 0.6265], ["Si", 0.3284, 0.6636, 0.6235], ["Si", 0.3306, 0.1666, 0.6238], ["Si", 0.4937, 0.4993, 0.6261], ["Si", 0.6641, 0.837, 0.6256], ["Si", 0.496, 0.0062, 0.6256], ["Si", 0.6718, 0.3341, 0.6248], ["Si", 0.8292, 0.6652, 0.6258], ["Si", 0.8287, 0.1605, 0.6259], ["C", 0.1644, 0.6655, 0.6098], ["C", 0.3303, 0.0007, 0.6099], ["C", 0.1644, 0.1653, 0.6101], ["C", 0.3282, 0.496, 0.6106], ["C", 0.4953, 0.8354, 0.6116], ["C", 0.5019, 0.3354, 0.6121], ["C", 0.662, 0.6665, 0.6122], ["C", 0.8323, 0.9984, 0.6102], ["C", 0.6653, 0.1657, 0.6105], ["C", 0.8328, 0.5009, 0.6106], ["C", 0.9982, 0.8292, 0.611], ["C", 0.9975, 0.3312, 0.6127], ["Si", 0.166, 0.6664, 0.5672], ["Si", 0.3327, 1.0, 0.5673], ["Si", 0.166, 0.1665, 0.5676], ["Si", 0.3321, 0.4987, 0.5677], ["Si", 0.4993, 0.8343, 0.5681], ["Si", 0.5008, 0.3342, 0.5681], ["Si", 0.6656, 0.6666, 0.5684], ["Si", 0.8331, 0.9997, 0.5677], ["Si", 0.6662, 0.166, 0.5677], ["Si", 0.8332, 0.5002, 0.5676], ["Si", 0.9995, 0.8322, 0.5679], ["Si", 0.9997, 0.3325, 0.5684], ["C", 0.1667, 0.5, 0.5534], ["C", 0.3333, 0.8333, 0.5534], ["C", 0.1667, 1.0, 0.5534], ["C", 0.3333, 0.3333, 0.5534], ["C", 0.5, 0.6667, 0.5534], ["C", 0.5, 0.1667, 0.5534], ["C", 0.6667, 0.5, 0.5534], ["C", 0.8333, 0.8333, 0.5534], ["C", 0.6667, 1.0, 0.5534], ["C", 0.8333, 0.3333, 0.5534], ["C", 0.0, 0.6667, 0.5534], ["C", 0.0, 0.1667, 0.5534], ["Si", 0.1667, 0.5, 0.5102], ["Si", 0.3333, 0.8333, 0.5102], ["Si", 0.1667, 1.0, 0.5102], ["Si", 0.3333, 0.3333, 0.5102], ["Si", 0.5, 0.6667, 0.5102], ["Si", 0.5, 0.1667, 0.5102], ["Si", 0.6667, 0.5, 0.5102], ["Si", 0.8333, 0.8333, 0.5102], ["Si", 0.6667, 1.0, 0.5102], ["Si", 0.8333, 0.3333, 0.5102], ["Si", 0.0, 0.6667, 0.5102], ["Si", 0.0, 0.1667, 0.5102], ["C", 0.1667, 0.6667, 0.4958], ["C", 0.3333, 0.0, 0.4958], ["C", 0.1667, 0.1667, 0.4958], ["C", 0.3333, 0.5, 0.4958], ["C", 0.5, 0.8333, 0.4958], ["C", 0.5, 0.3333, 0.4958], ["C", 0.6667, 0.6667, 0.4958], ["C", 0.8333, 0.0, 0.4958], ["C", 0.6667, 0.1667, 0.4958], ["C", 0.8333, 0.5, 0.4958], ["C", 0.0, 0.8333, 0.4958], ["C", 0.0, 0.3333, 0.4958], ["Si", 0.1667, 0.6667, 0.4527], ["Si", 0.3333, 0.0, 0.4527], ["Si", 0.1667, 0.1667, 0.4527], ["Si", 0.3333, 0.5, 0.4527], ["Si", 0.5, 0.8333, 0.4527], ["Si", 0.5, 0.3333, 0.4527], ["Si", 0.6667, 0.6667, 0.4527], ["Si", 0.8333, 0.0, 0.4527], ["Si", 0.6667, 0.1667, 0.4527], ["Si", 0.8333, 0.5, 0.4527], ["Si", 0.0, 0.8333, 0.4527], ["Si", 0.0, 0.3333, 0.4527], ["C", 1.0, 0.5, 0.4385], ["C", 0.1667, 0.8333, 0.4385], ["C", 0.0, 0.0, 0.4385], ["C", 0.1667, 0.3333, 0.4385], ["C", 0.3333, 0.6667, 0.4385], ["C", 0.3333, 0.1667, 0.4385], ["C", 0.5, 0.5, 0.4385], ["C", 0.6667, 0.8333, 0.4385], ["C", 0.5, 1.0, 0.4385], ["C", 0.6667, 0.3333, 0.4385], ["C", 0.8333, 0.6667, 0.4385], ["C", 0.8333, 0.1667, 0.4385], ["Si", 1.0, 0.5, 0.3953], ["Si", 0.1667, 0.8333, 0.3953], ["Si", 0.0, 0.0, 0.3953], ["Si", 0.1667, 0.3333, 0.3953], ["Si", 0.3333, 0.6667, 0.3953], ["Si", 0.3333, 0.1667, 0.3953], ["Si", 0.5, 0.5, 0.3953], ["Si", 0.6667, 0.8333, 0.3953], ["Si", 0.5, 1.0, 0.3953], ["Si", 0.6667, 0.3333, 0.3953], ["Si", 0.8333, 0.6667, 0.3953], ["Si", 0.8333, 0.1667, 0.3953], ["C", 0.1667, 0.6667, 0.3809], ["C", 0.3333, 0.0, 0.3809], ["C", 0.1667, 0.1667, 0.3809], ["C", 0.3333, 0.5, 0.3809], ["C", 0.5, 0.8333, 0.3809], ["C", 0.5, 0.3333, 0.3809], ["C", 0.6667, 0.6667, 0.3809], ["C", 0.8333, 0.0, 0.3809], ["C", 0.6667, 0.1667, 0.3809], ["C", 0.8333, 0.5, 0.3809], ["C", 0.0, 0.8333, 0.3809], ["C", 0.0, 0.3333, 0.3809], ["H", 0.1667, 0.6667, 0.3565], ["H", 0.3333, 0.0, 0.3565], ["H", 0.1667, 0.1667, 0.3565], ["H", 0.3333, 0.5, 0.3565], ["H", 0.5, 0.8333, 0.3565], ["H", 0.5, 0.3333, 0.3565], ["H", 0.6667, 0.6667, 0.3565], ["H", 0.8333, 0.0, 0.3565], ["H", 0.6667, 0.1667, 0.3565], ["H", 0.8333, 0.5, 0.3565], ["H", 0.0, 0.8333, 0.3565], ["H", 0.0, 0.3333, 0.3565], ["Si", 0.0064, 0.506, 1.0], ["Si", 0.1659, 0.8324, 0.9998], ["Si", 0.0036, 0.0014, 0.0015], ["Si", 0.1664, 0.3347, 0.0017], ["Si", 0.3395, 0.6643, 0.9984], ["Si", 0.3374, 0.1692, 0.0], ["Si", 0.4961, 0.4928, 0.001], ["Si", 0.6668, 0.8311, 0.9999], ["Si", 0.5056, 0.0005, 0.9993], ["Si", 0.6718, 0.3361, 0.9979], ["Si", 0.8358, 0.6705, 0.0007], ["Si", 0.8336, 0.1633, 0.0004], ["C", 0.1734, 0.6696, 0.0135], ["C", 0.3352, 0.9996, 0.0124], ["C", 0.1696, 0.169, 0.0145], ["C", 0.3335, 0.4988, 0.0152], ["C", 0.5014, 0.8324, 0.0141], ["C", 0.5042, 0.3323, 0.0145], ["C", 0.6652, 0.6635, 0.0135], ["C", 0.8346, 0.9977, 0.0147], ["C", 0.6695, 0.1686, 0.0137], ["C", 0.838, 0.5036, 0.0132], ["C", 0.0026, 0.8348, 0.0154], ["C", 0.9987, 0.3346, 0.0141], ["Si", 0.1684, 0.6675, 0.0571], ["Si", 0.3337, 0.9997, 0.0568], ["Si", 0.1674, 0.1673, 0.0576], ["Si", 0.3332, 0.5, 0.0578], ["Si", 0.4999, 0.8329, 0.0571], ["Si", 0.5009, 0.333, 0.0573], ["Si", 0.6661, 0.666, 0.0572], ["Si", 0.833, 0.9992, 0.0576], ["Si", 0.6671, 0.1672, 0.057], ["Si", 0.8341, 0.5004, 0.0569], ["Si", 0.0005, 0.8336, 0.0579], ["Si", 0.9991, 0.3336, 0.0575], ["C", 0.1667, 0.5, 0.0717], ["C", 0.3333, 0.8333, 0.0717], ["C", 0.1667, 1.0, 0.0717], ["C", 0.3333, 0.3333, 0.0717], ["C", 0.5, 0.6667, 0.0717], ["C", 0.5, 0.1667, 0.0717], ["C", 0.6667, 0.5, 0.0717], ["C", 0.8333, 0.8333, 0.0717], ["C", 0.6667, 1.0, 0.0717], ["C", 0.8333, 0.3333, 0.0717], ["C", 0.0, 0.6667, 0.0717], ["C", 0.0, 0.1667, 0.0717], ["Si", 0.1667, 0.5, 0.1149], ["Si", 0.3333, 0.8333, 0.1149], ["Si", 0.1667, 1.0, 0.1149], ["Si", 0.3333, 0.3333, 0.1149], ["Si", 0.5, 0.6667, 0.1149], ["Si", 0.5, 0.1667, 0.1149], ["Si", 0.6667, 0.5, 0.1149], ["Si", 0.8333, 0.8333, 0.1149], ["Si", 0.6667, 1.0, 0.1149], ["Si", 0.8333, 0.3333, 0.1149], ["Si", 0.0, 0.6667, 0.1149], ["Si", 0.0, 0.1667, 0.1149], ["C", 0.1667, 0.6667, 0.1292], ["C", 0.3333, 0.0, 0.1292], ["C", 0.1667, 0.1667, 0.1292], ["C", 0.3333, 0.5, 0.1292], ["C", 0.5, 0.8333, 0.1292], ["C", 0.5, 0.3333, 0.1292], ["C", 0.6667, 0.6667, 0.1292], ["C", 0.8333, 0.0, 0.1292], ["C", 0.6667, 0.1667, 0.1292], ["C", 0.8333, 0.5, 0.1292], ["C", 0.0, 0.8333, 0.1292], ["C", 0.0, 0.3333, 0.1292], ["Si", 0.1667, 0.6667, 0.1723], ["Si", 0.3333, 0.0, 0.1723], ["Si", 0.1667, 0.1667, 0.1723], ["Si", 0.3333, 0.5, 0.1723], ["Si", 0.5, 0.8333, 0.1723], ["Si", 0.5, 0.3333, 0.1723], ["Si", 0.6667, 0.6667, 0.1723], ["Si", 0.8333, 0.0, 0.1723], ["Si", 0.6667, 0.1667, 0.1723], ["Si", 0.8333, 0.5, 0.1723], ["Si", 0.0, 0.8333, 0.1723], ["Si", 0.0, 0.3333, 0.1723], ["C", 1.0, 0.5, 0.1865], ["C", 0.1667, 0.8333, 0.1865], ["C", 0.0, 0.0, 0.1865], ["C", 0.1667, 0.3333, 0.1865], ["C", 0.3333, 0.6667, 0.1865], ["C", 0.3333, 0.1667, 0.1865], ["C", 0.5, 0.5, 0.1865], ["C", 0.6667, 0.8333, 0.1865], ["C", 0.5, 1.0, 0.1865], ["C", 0.6667, 0.3333, 0.1865], ["C", 0.8333, 0.6667, 0.1865], ["C", 0.8333, 0.1667, 0.1865], ["Si", 1.0, 0.5, 0.2297], ["Si", 0.1667, 0.8333, 0.2297], ["Si", 0.0, 0.0, 0.2297], ["Si", 0.1667, 0.3333, 0.2297], ["Si", 0.3333, 0.6667, 0.2297], ["Si", 0.3333, 0.1667, 0.2297], ["Si", 0.5, 0.5, 0.2297], ["Si", 0.6667, 0.8333, 0.2297], ["Si", 0.5, 1.0, 0.2297], ["Si", 0.6667, 0.3333, 0.2297], ["Si", 0.8333, 0.6667, 0.2297], ["Si", 0.8333, 0.1667, 0.2297], ["C", 0.1667, 0.6667, 0.2441], ["C", 0.3333, 0.0, 0.2441], ["C", 0.1667, 0.1667, 0.2441], ["C", 0.3333, 0.5, 0.2441], ["C", 0.5, 0.8333, 0.2441], ["C", 0.5, 0.3333, 0.2441], ["C", 0.6667, 0.6667, 0.2441], ["C", 0.8333, 0.0, 0.2441], ["C", 0.6667, 0.1667, 0.2441], ["C", 0.8333, 0.5, 0.2441], ["C", 0.0, 0.8333, 0.2441], ["C", 0.0, 0.3333, 0.2441], ["H", 0.1667, 0.6667, 0.2685], ["H", 0.3333, 0.0, 0.2685], ["H", 0.1667, 0.1667, 0.2685], ["H", 0.3333, 0.5, 0.2685], ["H", 0.5, 0.8333, 0.2685], ["H", 0.5, 0.3333, 0.2685], ["H", 0.6667, 0.6667, 0.2685], ["H", 0.8333, 0.0, 0.2685], ["H", 0.6667, 0.1667, 0.2685], ["H", 0.8333, 0.5, 0.2685], ["H", 0.0, 0.8333, 0.2685], ["H", 0.0, 0.3333, 0.2685], ["Be", 0.5848, 0.1901, 0.6808], ["Be", 0.3419, 0.1146, 0.791], ["O", 0.5904, 0.3754, 0.8087], ["O", 0.2817, 0.4564, 0.7725], ["O", 0.8657, 0.0123, 0.9143], ["O", 0.4572, 0.5567, 0.8167], ["O", 0.3569, 0.9799, 0.8036], ["O", 0.7073, 0.0122, 0.8499], ["O", 0.9718, 0.3405, 0.8645], ["O", 0.5364, 0.1293, 0.8601], ["O", 0.2872, 0.0127, 0.7108], ["O", 0.9482, 0.8132, 0.9148], ["O", 0.249, 0.5559, 0.88], ["Ti", 0.8103, 0.6897, 0.7036], ["Ti", 0.9108, 0.7672, 0.8294], ["O", 0.983, 0.1023, 0.7103], ["O", 0.6816, 0.3472, 0.9616], ["Ti", 0.4577, 0.392, 0.8278], ["Be", 0.8921, 0.321, 0.8946], ["Be", 0.8588, 0.4052, 0.68], ["Be", 0.8099, 0.6716, 0.9306], ["O", 0.5651, 0.2137, 0.7152], ["Be", 0.5704, 0.4821, 0.896], ["O", 0.0849, 0.1501, 0.7648], ["Be", 0.9972, 0.9848, 0.6941], ["O", 0.0006, 0.9876, 0.6605], ["O", 0.4858, 0.041, 0.6631], ["Ti", 0.5634, 0.7945, 0.7315], ["O", 0.1492, 0.3361, 0.964], ["O", 0.1974, 0.8329, 0.6617], ["Be", 0.0555, 0.8081, 0.7827], ["O", 0.0483, 0.9254, 0.8041], ["Be", 0.1143, 0.6794, 0.943], ["Ti", 0.2515, 0.294, 0.7506], ["Be", 0.4296, 0.5766, 0.9451], ["Be", 0.9831, 0.0316, 0.7896], ["Be", 0.2299, 0.5476, 0.7167], ["O", 0.7388, 0.2996, 0.9028], ["O", 0.1741, 0.6554, 0.7107], ["Be", 0.7201, 0.9978, 0.6794], ["O", 0.569, 0.7213, 0.7697], ["O", 0.0375, 0.5254, 0.9615], ["O", 0.491, 0.2938, 0.9048], ["Be", 0.4158, 0.603, 0.6784], ["O", 0.6956, 0.7632, 0.7152], ["O", 0.0144, 0.9995, 0.9638], ["O", 0.3087, 0.8208, 0.8628], ["Be", 0.5857, 0.231, 0.8881], ["O", 0.207, 0.0148, 0.8642], ["O", 0.3422, 0.1813, 0.9628], ["Be", 0.965, 0.36, 0.7362], ["O", 0.9929, 0.8525, 0.7116], ["O", 0.9279, 0.9441, 0.861], ["Ti", 0.1378, 0.1261, 0.8426], ["O", 0.3293, 0.2893, 0.7125], ["Be", 0.9289, 0.0862, 0.7454], ["O", 0.6568, 0.8515, 0.6622], ["Be", 0.1811, 0.5288, 0.7853], ["O", 0.8168, 0.6523, 0.6629], ["O", 0.3056, 0.1925, 0.8178], ["Be", 0.9141, 0.9201, 0.8952], ["O", 0.3472, 0.6461, 0.9611], ["Be", 0.417, 0.616, 0.7863], ["Be", 0.6883, 0.3156, 0.7981], ["Be", 0.0753, 0.4146, 0.9472], ["O", 0.5645, 0.5002, 0.8611], ["O", 0.754, 0.536, 0.7256], ["O", 0.5417, 0.7263, 0.8672], ["Be", 0.7046, 0.3884, 0.928], ["Ti", 0.344, 0.9859, 0.8474], ["O", 0.3199, 0.6978, 0.7868], ["Be", 0.8525, 0.0187, 0.8427], ["O", 0.3114, 0.6481, 0.6612], ["O", 0.113, 0.6856, 0.908], ["O", 0.8638, 0.1917, 0.7507], ["O", 0.3316, 0.1681, 0.6614], ["Be", 0.41, 0.5984, 0.8837], ["O", 0.1353, 0.8159, 0.9619], ["Be", 0.676, 0.1376, 0.8431], ["Ti", 0.0092, 0.1575, 0.9351], ["Be", 0.1727, 0.6738, 0.6758], ["O", 0.0049, 0.518, 0.6624], ["O", 0.7671, 0.2691, 0.8223], ["O", 0.1797, 0.195, 0.9174], ["Be", 0.0063, 0.854, 0.9509], ["O", 0.9981, 0.3204, 0.92], ["Ti", 0.6687, 0.1237, 0.7437], ["Be", 0.3907, 0.171, 0.725], ["O", 0.1337, 0.8083, 0.7541], ["Be", 0.3924, 0.8664, 0.7841], ["O", 0.4382, 0.5175, 0.9121], ["O", 0.6957, 0.2963, 0.7638], ["Be", 0.1404, 0.4019, 0.8673], ["O", 0.6599, 0.8288, 0.9621], ["O", 0.8508, 0.365, 0.7133], ["O", 0.9466, 0.6956, 0.862], ["Be", 0.1463, 0.8975, 0.7249], ["O", 0.7119, 0.5335, 0.9157], ["O", 0.1723, 0.3092, 0.6646], ["Be", 0.0735, 0.2552, 0.6955], ["O", 0.7329, 0.7501, 0.8196], ["O", 0.6985, 0.331, 0.6626], ["O", 0.5333, 0.9565, 0.7632], ["Be", 0.7173, 0.3738, 0.7303], ["Be", 0.584, 0.6529, 0.8409], ["O", 0.9523, 0.6615, 0.7992], ["O", 0.5279, 0.0001, 0.9624], ["Be", 0.1129, 0.6635, 0.7412], ["Be", 0.9332, 0.3526, 0.8309], ["O", 0.4699, 0.4758, 0.9638], ["Ti", 0.6641, 0.981, 0.9402], ["O", 0.9777, 0.1145, 0.8205], ["O", 0.8569, 0.7032, 0.9638], ["O", 0.652, 0.9871, 0.7119], ["Be", 0.2201, 0.6835, 0.8825], ["O", 0.814, 0.1458, 0.6629], ["O", 0.057, 0.4726, 0.8123], ["O", 0.4586, 0.4903, 0.6639], ["O", 0.4037, 0.6301, 0.7133], ["O", 0.8417, 0.9401, 0.77], ["Be", 0.3245, 0.3058, 0.6772], ["Be", 0.6014, 0.8878, 0.8723], ["Be", 0.016, 0.7384, 0.8929], ["Ti", 0.3638, 0.3022, 0.9317], ["O", 0.5813, 0.9304, 0.9051], ["O", 0.047, 0.5203, 0.7598], ["O", 0.2062, 0.3015, 0.8585], ["O", 0.1201, 0.3799, 0.72], ["Be", 0.9938, 0.5438, 0.7918], ["Be", 0.7185, 0.8073, 0.7853], ["O", 0.8371, 0.1427, 0.963], ["Be", 0.3142, 0.0007, 0.6765], ["O", 0.3562, 0.1902, 0.7606]]}, "definitions": "The barrier for holes is the channel's valence edge less the insulator's, and that for electrons is the insulator's conduction edge less the channel's. By our own rule, the glass's valence edge passes over one filled level for every 20 anions, which in oxides usually puts it 0.2 to 0.7 eV under the highest, and with nitrogen can put it further. Its conduction edge passes over up to as many empty levels that are spread over fewer than ten atoms.", "run_times": ["r²SCAN and HSE06 on the channel's crystal (8 atoms): 8 s on 16 vCPUs (Intel Xeon).", "melt, quench and vibrations of the glass with PET-MAD, 6 runs (132 atoms): 2,782 to 10,249 s each on 4 vCPUs (AMD EPYC).", "r²SCAN relaxation of the glass in the DFT code, 6 runs (132 atoms): 163 to 365 s each on 16 vCPUs (AMD EPYC, Intel Xeon).", "levels of the glass in the DFT code, once with HSE06 and twice with dielectric-dependent PBE0, 6 runs (132 atoms): 193 to 381 s each on 16 vCPUs (AMD EPYC).", "melt and quench of the insulator on the channel with PET-MAD, 10 runs (301 atoms): 972 to 2,276 s each on 16 vCPUs (AMD EPYC).", "r²SCAN relaxation of the stack in the DFT code, 10 runs (397 atoms): 148 to 316 s each on 16 vCPUs (AMD EPYC, Intel Xeon)."]}